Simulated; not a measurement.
{"subject": "3C-SiC with Sb on 3.12% of the C sites (1.5×10²¹ cm⁻³)", "series": ["Dopants on 3.12% of the C sites of 3C-SiC (1.5×10²¹ cm⁻³)", "Sb on C in 3C-SiC"], "host": {"name": "3C-SiC", "space_group": "F-43m", "conventional_vectors_ang": {"a": [4.357, 0.0, 0.0], "b": [0.0, 0.0, 4.357], "c": [0.0, -4.357, 0.0]}, "about": "Its lattice was relaxed beforehand in our DFT code, with r²SCAN.", "conduction_edge_at": "X", "valence_edge_at": "Γ"}, "cell": {"about": "One neutral dopant in a periodic cell with the undoped lattice, so the dopants form an ordered array, all of them substitutional, with no pairs, clusters or compensating defects. It doesn't show whether so much can be dissolved, or how much of it would be active in a real sample. In particular, one neutral dopant can't form a negative DX centre by taking another's electron.", "formula": "Si32C31Sb", "nearest_dopants_apart_ang": 8.7, "vectors_ang": [[8.713, 0.0, 0.0], [0.0, 8.713, 0.0], [0.0, 0.0, 8.713]]}, "structure": {"method": "r²SCAN in VASP 6.6.1 (our patched build), on a k-mesh of 3×3×3, through Γ, with our own optimiser. PBEsol first relaxed 6 starts with no symmetry in a cell of 64 atoms: the dopant on its site, with its neighbours moved out or in, with a bond broken in either of two ways, and shaken. r²SCAN then relaxed the lowest few there, each with the symmetry that it nearly had, and the best once more with no symmetry and a bond stretched. A form with less symmetry is taken only if it's lower by about 0.03 eV. In r²SCAN, a dopant whose valence differs from the replaced atom's began with a moment, and unless one is given lost it, or was lower without it. A hybrid's own relaxation, which wasn't run, might trap a carrier that this leaves free.", "site": "C site, beside 4 Si", "point_group": "-43m", "keeps_the_site's_symmetry": true, "dopant's_move_ang": 0.0, "bonds_ang": ["Si 2.307", "Si 2.307", "Si 2.307", "Si 2.307"], "the_replaced_atom's_bonds_ang": ["Si 1.887", "Si 1.887", "Si 1.887", "Si 1.887"], "atoms_near_the_dopant_ang": ["Sb 0.000 0.000 0.000", "Si -1.332 1.332 1.332", "Si -1.332 -1.332 -1.332", "Si 1.332 1.332 -1.332", "Si 1.332 -1.332 1.332", "C 0.004 2.242 2.242", "C -0.005 2.242 -2.242", "C -0.005 -2.242 2.242", "C 0.004 -2.242 -2.242", "C 2.242 0.004 2.242", "C 2.242 -0.005 -2.242", "C 2.242 2.242 0.004", "C 2.242 -2.242 -0.005", "C -2.242 -0.005 2.242", "C -2.242 0.004 -2.242", "C -2.242 2.242 -0.005", "C -2.242 -2.242 0.004", "Si -1.095 1.095 -3.281", "Si -1.095 3.281 -1.095", "Si -1.095 -3.281 1.095", "Si -1.095 -1.095 3.281", "Si 1.095 1.095 3.281", "Si 1.095 3.281 1.095", "Si 1.095 -3.281 -1.095", "Si 1.095 -1.095 -3.281", "Si 3.281 1.095 1.095", "Si 3.281 -1.095 -1.095", "Si -3.281 1.095 -1.095", "Si -3.281 -1.095 1.095"]}, "lattice_strain": {"method": "r²SCAN in VASP 6.6.1 (our patched build): the doped cell's stress, less the undoped cell's and corrected for the plane waves' cutoff and the forces left on its atoms, over the host's stiffness. This is the strain that would free the cell, to first order, averaged over the dopant's orientations. It includes the free carriers' own effect. The bands below are at the undoped lattice, and the gap's further change is the undoped host's under this strain, in r²SCAN.", "known_error": "Against measured lattices, for 17 dopants in Si, Ge, diamond, GaAs, GaSb and two oxides, the median error in the strain over the dopants' density was 0.25 Å³, or 9%, with every sign right, which passed our check. In those oxides, Nb's in SrTiO₃ was 1% too large, and Sn's in In₂O₃ 37% too small. It has no layered host.", "mean_linear_strain_percent": 1.133, "linear_strain_over_the_dopants'_density_ang3": 7.5, "gap's_further_change_eV": 0.022}, "bands": {"method": "Each method is a self-consistent run in VASP 6.6.1 (our patched build) on the structure above, with a Gaussian smearing of 0.08 eV and no spin–orbit coupling. Our own script unfolds its orbitals by projecting them on the host's Bloch states. A doped cell's band edge is where most of the weight of the host's edge state has gone, so the dopant's own states may lie in the gap beyond it. Where the dopant splits degenerate states, an edge or valley is the mean of those that fold onto one k-point of the cell. Changes are from the same cell with no dopant, and an edge's own shift is against the mean potential at the cores of the host's atoms beyond the dopant's neighbours. A share on an atom is that of the weight within all the atoms' spheres. Carriers count as free where over half of their orbital (or 35%, if that gives a whole number of them) lies on the host's few states nearest the edge, or nearly all on its nearest dozen, and the edge itself holds some. Two filled orbitals that share one such state evenly count as one. The plane waves reach 430 eV, with the PAW files C_GW, Sb_GW and Si_GW. The undoped host's Fermi surface for that many carriers comes from fine k-meshes of its primitive cell, in the same method, at 0 K, and gives the rigid bands' values. The unfolded band's shift and slope at 2 pairs of k-points then give the values with the dopant, and those with the same carriers in a uniform background in its place. Those points lie away from the array's Bragg planes, on HSE06's surface for the nearest of 0.5, 1, 2 or 3 carriers in the cell. An ordered array also slows an orbital just by mixing in the host's states that it folds nearby, as a random alloy wouldn't. So the slope is divided by that which the same mixture of up to 14 of the nearest would have in the rigid bands. The Fermi level and the edges keep the array's repulsion between those states, except among nearly level ones, whose mean is taken. The optical mass is ne²/ε₀ωp², with ωp unscreened, so a measured plasma edge lies lower by about √ε∞. It has no enhancement by phonons. None of these functionals has the carriers' dynamical screening, which narrows a real doped crystal's gap, and only the hybrid has part of their exchange. The array folds host states near the conduction edge onto each other, and the dopant's self-consistent potential mixes them. The scattering potential is the root-mean-square matrix element between those that first become nearly level, about 0.00 eV from the edge and 1.44 Å⁻¹ apart, times the cell's volume. Where a second band is nearly level at the same wavevector, the mean includes the element with it too, which may be zero by symmetry. In the Born approximation the rate of scattering between them goes as its square. It isn't a mobility, and says nothing of scattering between other states. It's left out where the dopant mixes them strongly with further levels. Levels are from the doped cell's valence edge, and their ranges are over the k-points that were run. The dopant's own are the states with over a quarter of their weight on it, within the energies that were looked at.", "known_error": "The masses missed our check against measured plasma energies: for 10 pairs of host and dopant, HSE06's median error was 32%, and the meta-GGAs' 19 to 34%. In HSE06, Mo in In₂O₃ got no mass, and counts as a miss. P in Ge was within 1%, Sn in In₂O₃ about 10% too light, C in GaAs 45% too heavy, and Nb in SrTiO₃ 65% too light. Two labs' masses for Al in ZnO themselves differ by a factor of 1.8. The rise of the absorption edge, or of the Fermi level over the valence edge, missed our check: for 10 donors in oxides and GaN, HSE06's was always above the measured one, by a median of 0.24 eV, or 82%, and the meta-GGAs' by 0.23 to 0.29 eV. It had the right order in 39 of the 41 pairs of one lab's samples that differ by over 0.05 eV. The gap's narrowing by carriers missed our check: for Si in β-Ga₂O₃ and Zn in GaAs, HSE06 gave only about 12% of that inferred from measurements, and the meta-GGAs about 5%. In our tests on F in ZnO and Al in Si, a cutoff of 620 eV with finer grids moved the meta-GGAs' change of gap, Fermi level and mass by at most 1%. For Al in 54 atoms of Si, a finer k-mesh moved HSE06's by 3%, 1% and under 1%. The array's shape matters. For 147 dopants in two shapes of cell, scaled to one concentration, r²SCAN's change of gap differed by a median of 0.012 eV (28% of it), and for one in ten by over 0.04 eV, or more than its own size. Between two shapes of cell, for 120 donors and acceptors in r²SCAN, the dopant's effect on the Fermi level differed by a median of 0.006 eV (2% of its depth), and for one in ten by over 0.04 eV (9%). Its effect on the mass differed by under 4% of the mass for nine in ten.", "HSE06, a screened hybrid": {"k_mesh": "2×2×2, shifted off Γ", "spin": "It was run without spin.", "outcome": "Each dopant gives 1 free electron to the host's conduction band, or 1.5×10²¹ cm⁻³.", "undoped_gap_eV": 2.223, "gap_change_eV": -0.589, "conduction_edge": {"shift_eV": -0.155, "weight_kept_percent": 97, "on_the_dopant_percent": 4.6, "split_between": [{"shift_eV": -0.601, "weight_percent": 31}, {"shift_eV": 0.058, "weight_percent": 66}]}, "valence_edge": {"shift_eV": 0.434, "weight_kept_percent": 52, "on_the_dopant_percent": 28.0, "split_between": [{"shift_eV": -0.482, "weight_percent": 45}, {"shift_eV": 0.434, "weight_percent": 52}]}, "free_electrons": {"undoped_in_a_uniform_background": {"gap_change_eV": -0.052, "optical_mass_in_electron_masses": 0.357, "unscreened_plasma_energy_eV": 2.42}, "undoped_with_rigid_bands": {"optical_mass_in_electron_masses": 0.362, "unscreened_plasma_energy_eV": 2.4, "states_at_the_fermi_level_per_eV_cm3": 3.9e+21}}, "band_at_the_fermi_surface": {"slope_over_the_undoped_band's": 1.04, "at_each_pair_of_k_points": [1.03, 1.04], "with_only_the_seven_nearest_put_down_to_the_array": 1.03, "with_the_array's_own_slowing": 1.05, "weight_kept_percent": 76, "on_the_dopant_percent": 5.9, "mostly_in_its_shell": "s", "on_the_replaced_atom_when_undoped_percent": 0.9}, "scattering_potential_for_electrons_eV_ang3": 140.0, "dopant's_own_levels": [{"shell": "p", "range_at_its_few_k_points_eV": [-0.81, -0.81], "on_the_dopant_percent": 36}, {"shell": "p", "range_at_its_few_k_points_eV": [-0.14, -0.14], "on_the_dopant_percent": 30}], "energies_looked_at_eV": [-1.9, 5.1], "notes": ["It's given no Fermi level with the dopant, for the reason in another method's note.", "Its k-mesh is too coarse to give a wide band's mean level or filling, and may part one such band into several entries."]}, "r²SCAN, a meta-GGA": {"k_mesh": "6×6×6, shifted off Γ", "spin": "It was run without spin.", "outcome": "Each dopant gives 1 free electron to the host's conduction band, or 1.5×10²¹ cm⁻³.", "undoped_gap_eV": 1.72, "gap_change_eV": -0.519, "conduction_edge": {"shift_eV": -0.117, "weight_kept_percent": 97, "on_the_dopant_percent": 4.5, "split_between": [{"shift_eV": -0.517, "weight_percent": 31}, {"shift_eV": 0.073, "weight_percent": 66}]}, "valence_edge": {"shift_eV": 0.402, "weight_kept_percent": 54, "on_the_dopant_percent": 26.0, "split_between": [{"shift_eV": -0.477, "weight_percent": 43}, {"shift_eV": 0.402, "weight_percent": 54}]}, "free_electrons": {"undoped_in_a_uniform_background": {"gap_change_eV": -0.013, "optical_mass_in_electron_masses": 0.37, "unscreened_plasma_energy_eV": 2.37}, "undoped_with_rigid_bands": {"optical_mass_in_electron_masses": 0.371, "unscreened_plasma_energy_eV": 2.37, "states_at_the_fermi_level_per_eV_cm3": 4e+21}, "rigid_bands'_change_with_spin_orbit_coupling": {"fermi_level's_depth_eV": 0.0, "optical_mass_percent": 0}}, "band_at_the_fermi_surface": {"slope_over_the_undoped_band's": 1.01, "at_each_pair_of_k_points": [1.01, 1.01], "with_only_the_seven_nearest_put_down_to_the_array": 1.01, "with_the_array's_own_slowing": 1.02, "weight_kept_percent": 77, "on_the_dopant_percent": 5.7, "mostly_in_its_shell": "s", "on_the_replaced_atom_when_undoped_percent": 0.9}, "scattering_potential_for_electrons_eV_ang3": 130.0, "dopant's_own_levels": [{"shell": "p", "lies": "in the valence band", "mean_eV": -0.36, "range_eV": [-0.8, -0.03], "filled_percent": 100, "on_the_dopant_percent": 30}], "energies_looked_at_eV": [-1.8, 4.7], "notes": ["The dopant's effect on the Fermi level's depth is uncertain. Against the uniform background it's -0.14 eV by the sampled k-points, but -0.05 eV by the two cells' own k-meshes, of a depth of 0.50 eV."]}, "TASK, a meta-GGA made for band gaps": {"k_mesh": "6×6×6, shifted off Γ", "spin": "It was run without spin.", "outcome": "Each dopant gives 1 free electron to the host's conduction band, or 1.5×10²¹ cm⁻³.", "undoped_gap_eV": 1.99, "gap_change_eV": -0.595, "conduction_edge": {"shift_eV": -0.154, "weight_kept_percent": 97, "on_the_dopant_percent": 4.6, "split_between": [{"shift_eV": -0.626, "weight_percent": 31}, {"shift_eV": 0.07, "weight_percent": 66}]}, "valence_edge": {"shift_eV": 0.441, "weight_kept_percent": 53, "on_the_dopant_percent": 27.0, "split_between": [{"shift_eV": -0.492, "weight_percent": 43}, {"shift_eV": 0.441, "weight_percent": 53}]}, "free_electrons": {"undoped_in_a_uniform_background": {"gap_change_eV": -0.045, "optical_mass_in_electron_masses": 0.346, "unscreened_plasma_energy_eV": 2.46}, "undoped_with_rigid_bands": {"optical_mass_in_electron_masses": 0.347, "unscreened_plasma_energy_eV": 2.45, "states_at_the_fermi_level_per_eV_cm3": 3.7e+21}}, "band_at_the_fermi_surface": {"slope_over_the_undoped_band's": 1.01, "at_each_pair_of_k_points": [1.01, 1.02], "with_only_the_seven_nearest_put_down_to_the_array": 1.01, "with_the_array's_own_slowing": 1.03, "weight_kept_percent": 74, "on_the_dopant_percent": 5.8, "mostly_in_its_shell": "s", "on_the_replaced_atom_when_undoped_percent": 0.9}, "scattering_potential_for_electrons_eV_ang3": 150.0, "dopant's_own_levels": [{"shell": "p", "lies": "in the valence band", "mean_eV": -0.36, "range_eV": [-0.82, -0.03], "filled_percent": 100, "on_the_dopant_percent": 30}], "energies_looked_at_eV": [-1.9, 4.9], "notes": ["The dopant's effect on the Fermi level's depth is uncertain. Against the uniform background it's -0.18 eV by the sampled k-points, but -0.06 eV by the two cells' own k-meshes, of a depth of 0.51 eV."]}, "LAK, a meta-GGA made for gaps and bonding": {"k_mesh": "6×6×6, shifted off Γ", "spin": "It was run without spin.", "outcome": "Each dopant gives 1 free electron to the host's conduction band, or 1.5×10²¹ cm⁻³.", "undoped_gap_eV": 2.134, "gap_change_eV": -0.618, "conduction_edge": {"shift_eV": -0.178, "weight_kept_percent": 97, "on_the_dopant_percent": 4.7, "split_between": [{"shift_eV": -0.666, "weight_percent": 31}, {"shift_eV": 0.052, "weight_percent": 66}]}, "valence_edge": {"shift_eV": 0.44, "weight_kept_percent": 52, "on_the_dopant_percent": 27.0, "split_between": [{"shift_eV": -0.469, "weight_percent": 44}, {"shift_eV": 0.44, "weight_percent": 52}]}, "free_electrons": {"undoped_in_a_uniform_background": {"gap_change_eV": -0.051, "optical_mass_in_electron_masses": 0.376, "unscreened_plasma_energy_eV": 2.35}, "undoped_with_rigid_bands": {"optical_mass_in_electron_masses": 0.379, "unscreened_plasma_energy_eV": 2.35, "states_at_the_fermi_level_per_eV_cm3": 4e+21}}, "band_at_the_fermi_surface": {"slope_over_the_undoped_band's": 1.02, "at_each_pair_of_k_points": [1.02, 1.03], "with_only_the_seven_nearest_put_down_to_the_array": 1.02, "with_the_array's_own_slowing": 1.05, "weight_kept_percent": 70, "on_the_dopant_percent": 6.1, "mostly_in_its_shell": "s", "on_the_replaced_atom_when_undoped_percent": 0.8}, "scattering_potential_for_electrons_eV_ang3": 160.0, "dopant's_own_levels": [{"shell": "p", "lies": "in the valence band", "mean_eV": -0.34, "range_eV": [-0.77, -0.03], "filled_percent": 100, "on_the_dopant_percent": 30}], "energies_looked_at_eV": [-1.8, 5.0], "notes": ["It's given no Fermi level with the dopant, since the sampled k-points put it 0.43 eV into the band, but the cell's own k-mesh 0.57 eV."]}}, "run_times": ["PBEsol relaxation of a doped cell in VASP, 6 runs (64 atoms): 163 to 220 s each on 8 vCPUs (AMD EPYC).", "r²SCAN relaxation of a doped cell in VASP (64 atoms): 731 s on 16 vCPUs (AMD EPYC).", "r²SCAN relaxation of a doped cell in VASP (64 atoms): 1,073 s on 32 vCPUs (AMD EPYC).", "r²SCAN bands of the doped cell in VASP (64 atoms): 675 s on 16 vCPUs (Intel Xeon).", "r²SCAN stress of the doped cell in VASP (64 atoms): 407 s on 8 vCPUs (AMD EPYC).", "r²SCAN stress of the undoped cell in VASP (64 atoms): 583 s on 8 vCPUs (AMD EPYC).", "r²SCAN bands of the undoped cell in VASP (64 atoms): 309 s on 32 vCPUs (AMD EPYC).", "r²SCAN bands of the undoped cell with carriers in a uniform background in VASP (64 atoms): 881 s on 16 vCPUs (Intel Xeon).", "TASK bands of the doped cell in VASP (64 atoms): 268 s on 16 vCPUs (AMD EPYC).", "TASK bands of the undoped cell in VASP (64 atoms): 179 s on 32 vCPUs (AMD EPYC).", "TASK bands of the undoped cell with carriers in a uniform background in VASP (64 atoms): 298 s on 16 vCPUs (AMD EPYC).", "LAK bands of the doped cell in VASP (64 atoms): 334 s on 16 vCPUs (AMD EPYC).", "LAK bands of the undoped cell in VASP (64 atoms): 204 s on 32 vCPUs (AMD EPYC).", "LAK bands of the undoped cell with carriers in a uniform background in VASP (64 atoms): 500 s on 16 vCPUs (AMD EPYC).", "HSE06 bands of the doped cell in VASP (64 atoms): 910 s on 32 vCPUs (AMD EPYC).", "HSE06 bands of the undoped cell in VASP (64 atoms): 603 s on 32 vCPUs (AMD EPYC).", "HSE06 bands of the undoped cell with carriers in a uniform background in VASP (64 atoms): 617 s on 32 vCPUs (AMD EPYC)."]}